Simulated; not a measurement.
{"formula": "Zn2In2S5", "space_group": "R3m", "property": "the band gap in LAK, TASK, mTASK or HLE17, semilocal stand-ins for a hybrid", "method": {"name": "a meta-GGA made for gaps, starting from the crystal as relaxed in r²SCAN+rVV10", "program": "VASP 6.6.1", "settings": {"functional": "mTASK"}, "run_in": "mTASK", "in_general": "Each meta-GGA is self-consistent on the ground state's structure and magnetic order, without spin–orbit coupling. In our tests against measured gaps, mean errors for s–p semiconductors and wide-gap insulators were: TASK +0.1 and −0.5 eV, mTASK +0.4 and +0.5, LAK −0.2 and −2.4, HLE17 −0.3 and −1.7, and r²SCAN −0.6 and −2.5. All were low for oxides with empty d shells, and TASK averaged −0.7 in oxides and fluorides. VASP gives the levels, and our own scripts find the band edges. Any check in GPAW calls Libxc through a wrapper of our own for LAK and HLE17, and makes some of its PAW files afresh."}, "values": {"band_gap_in_mTASK_in_eV": 0.86, "excess_of_the_least_direct_gap_over_the_band_gap_in_mTASK_in_eV": 0}, "structure": {"cell": {"a": 3.864, "c": 45.492}, "sites": [["Zn", "3a", 0, 0, 0], ["Zn", "3a", 0, 0, 0.1691], ["In", "3a", 0, 0, 0.407], ["In", "3a", 0, 0, 0.585], ["S", "3a", 0, 0, 0.0961], ["S", "3a", 0, 0, 0.2233], ["S", "3a", 0, 0, 0.3522], ["S", "3a", 0, 0, 0.4886], ["S", "3a", 0, 0, 0.951]], "relaxed_in": "r²SCAN+rVV10", "starting_structure": "a calculated one from the Materials Project"}, "notes_on_the_results": {"notes": ["Band gap in mTASK, by VASP, on the structure that r²SCAN+rVV10 gave: 0.86 eV, direct, at Γ.", "Band gap in r²SCAN+rVV10 itself, by our DFT code in the ground state: 0.37 eV, direct, at Γ."]}, "run_times": {"this_calculation": ["VASP, mTASK ground state and band-edge search (9 atoms, 121 k-points): 5.8 min on 16 vCPUs (Intel Xeon)."]}}